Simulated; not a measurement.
{"formula": "Y6PtCu5", "space_group": "Cmmm", "property": "orbital make-up of the electronic states", "method": {"name": "r²SCAN, with Löwdin's projections of the states", "program": "our DFT code", "known_error": "In our tests on 61 crystals, our DFT code and VASP agreed within 0.05 eV on a centre and 1 point on a share nine times in ten, but another choice of orbitals often changes a share by 10 to 60% of itself, and typically moves a centre by 0.1 eV, or by 0.3 for an early metal's d and 0.7 for a metal's p."}, "notes": ["Our DFT code projects the states on free atoms' orbitals, made orthogonal by Löwdin's method, and our own script averages over energy, so counts and shares are approximate.", "A shell's centre is the mean energy of the middle 80% of its filled states, over all its element's atoms, and its marks are the means around their 10% and 90% points. Its count includes its share of the bonds, so a formally empty shell has one too.", "Energies are from the Fermi level, and states are counted down to −12 eV, or −17 for Y 4d. A shell may have gaps between its marks, so its centre is a mean and needn't be a level. Weight in a distant band can pull a mark far out, and the centre too.", "Densities of states are of both spins, and are converged to about 5%, except beside narrow peaks and in dips. Those at the Fermi level are averaged over about 0.1 eV, so beside a steep edge they take in its tail.", "The rest of the states lies in shells that aren't named, such as most elements' outer s, or in no orbital, as between the atoms. Most metals' empty p shells aren't projected on, so their neighbours' counts and shares take in part of that weight.", "The d shell of Y is wide enough to take in part of the neighbours' states, so its weight in the filled states and at the Fermi level can be too high.", "These states are calculated without spin–orbit coupling, which would split Pt 5d."], "values": {"filled_shells": {"Y 4d": {"electrons_per_atom": 2.2, "centre_eV": -2.12, "lower_mark_eV": -4.2, "upper_mark_eV": -0.3}, "Pt 5d": {"electrons_per_atom": 9.0, "centre_eV": -3.65, "lower_mark_eV": -4.3, "upper_mark_eV": -2.6}, "Cu 3d": {"electrons_per_atom": 9.7, "centre_eV": -3.1, "lower_mark_eV": -3.5, "upper_mark_eV": -2.6}}, "states_at_the_fermi_level_per_eV_per_atom": 0.56, "mean_states_per_eV_per_atom_in_ranges_from_the_fermi_level": {"−1.5 to 0 eV": 0.55, "−0.3 to 0 eV": 0.65, "0 to 0.3 eV": 0.57, "0 to 1.5 eV": 0.73}, "shares_at_the_fermi_level_percent": {"Y 4d": 63, "Cu 3d": 8, "Pt 5d": 2, "the rest": 27}, "states_at_the_fermi_level_per_eV_per_atom_of_its_element": {"Y 4d": 0.71, "Pt 5d": 0.16, "Cu 3d": 0.1}}, "structure": {"cell": {"a": 4.893, "b": 14.695, "c": 6.954}, "sites": [["Y", "4k", 0, 0, 0.2479], ["Y", "8n", 0, 0.3342, 0.2496], ["Pt", "2b", 0.5, 0, 0], ["Cu", "2c", 0.5, 0, 0.5], ["Cu", "4i", 0, 0.1724, 0], ["Cu", "4j", 0, 0.1637, 0.5]], "relaxed_in": "r²SCAN", "starting_structure": "a calculated one from the Alexandria database"}, "ground_state": {"method": "r²SCAN", "program": "our DFT code", "energy_above_hull_meV_per_atom": 30, "magnetic_order": "none"}, "notes_on_the_results": {"notes": ["Within 1.5 eV of the Fermi level the density of states, per eV and atom and averaged over about 0.1 eV, is highest (1.29) at +0.75 eV. It stays above half of that from +0.53 to +1.33 eV. Within 1.5 eV of the Fermi level it is lowest (0.24) at the lower end of that range."]}, "run_times": {"this_property": ["Our DFT code, r²SCAN single point with density of states (12 atoms, 320 k-points, 1,960-point k-mesh for the density of states): 59 s on 16 vCPUs (AMD EPYC)."]}}